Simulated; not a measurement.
{"formula": "SrCoP2O7", "space_group": "P2_1/c", "property": "a calculation that gave no result", "of": {"calculation": "magnetocrystalline anisotropy", "settings": {"functional": "r2SCAN", "self-consistent": false}}, "method": {"name": "magnetocrystalline anisotropy, for the crystal as relaxed in r²SCAN+U (U = 2.3 eV on Co)", "program": "dft"}, "notes": ["The remaining notes are on the crystal's structure and ground state.", "In our tests on oxides, the gap in r²SCAN with a U missed measured ones by 0.5 eV on average, and was about as often too wide as too narrow.", "r²SCAN+U can choose the wrong magnetic order, or give one to a crystal that really has none."], "caution": "The crystal's structure or ground state is in some doubt; see the notes after the results.", "structure": {"cell": {"a": 5.337, "b": 8.243, "c": 13.774, "beta": 112.68}, "sites": [["Sr", "4e", 0.0082, 0.1609, 0.2219], ["Co", "4e", 0.2829, 0.6493, 0.6048], ["P", "4e", 0.3344, 0.1996, 0.0193], ["P", "4e", 0.4176, 0.0352, 0.6655], ["O", "4e", 0.1139, 0.1846, 0.9095], ["O", "4e", 0.1935, 0.0601, 0.7053], ["O", "4e", 0.2688, 0.0986, 0.1], ["O", "4e", 0.3198, 0.1135, 0.55], ["O", "4e", 0.3179, 0.6191, 0.7655], ["O", "4e", 0.3775, 0.6668, 0.4733], ["O", "4e", 0.4784, 0.6413, 0.1525]], "relaxed_in": "r²SCAN+U (U = 2.3 eV on Co)", "starting_structure": "a measured one from the Crystallography Open Database"}, "ground_state": {"method": "r²SCAN+U", "program": "dft", "energy_above_hull_meV_per_atom": 0, "magnetic_order": "antiferromagnetic", "kind_of_order_is_decided_in_this_method": false}, "notes_on_the_results": {"notes": ["The anisotropy is not settled, since the spins' response to spin–orbit coupling comes out unstable. An unstable response may be the method's fault, or the calculated collinear order may be no minimum.", "The remaining notes are on the crystal's structure and ground state.", "The magnetic order is undecided, since the lowest states are too close to rank with confidence."]}, "run_times": {"this_calculation": ["r²SCAN single point with force-theorem magnetic anisotropy, stopped by an error, 3 runs (44 atoms, 24 k-points, spin-polarised): 3.6 to 5.9 min each on 16 vCPUs (AMD EPYC), summing to 14 min."]}}